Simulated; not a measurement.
{"material": "amorphous Hf₀.₉Al₀.₁O₁.₉₅ on Si", "family": "amorphous insulators on silicon, germanium and other cubic channels", "design": {"channel": "Si", "host": "Hf", "guest": "Al", "share": 0.1, "nitrogen": 0}, "what": "band alignment of amorphous Hf₀.₉Al₀.₁O₁.₉₅ and Si(001), as the mean of 10 stacks", "method": "A stack is periodic, with two abrupt interfaces on Si(001), and has no native oxide, interlayer, hydrogen or fixed charge. The insulator has just enough extra anions to take the electrons of the faces' cut bonds. The insulator was melted and quenched between the faces by the learned potential PET-MAD, with every mass set to 25 u, under restraints that keep the channel whole, its back bonds free of anions, the anions apart and the film unpolarised. Then r²SCAN relaxed it for up to about eight steps at one k-point, with the channel's inner planes held, and lined up the two sides by the potentials at their atoms. The insulator's edges are medians over 6 cells of the glass alone, which PET-MAD quenched and r²SCAN relaxed. They are from PBE0 with 1/ε∞ of exact exchange, in one snapshot of PET-MAD's zero-point and 300 K vibrations. The channel's edges are HSE06's at r²SCAN's lattice, with the valence edge raised as spin–orbit coupling raises r²SCAN's. The code is our DFT code, but for the channel's lattice and spin–orbit shift and the glass's ε∞, which are VASP's. The optical permittivity is from r²SCAN in VASP.", "check_against_measurements": {"summary": "This method failed its check, against internal photoemission from one group on 12 channels and photoemission from seven groups on silicon. Between channels, a change in the insulator's conduction edge over the channel's valence edge was 0.68 eV off (root mean square), where 0.5 was allowed and predicting no change gives 0.70. A change of insulator was 0.69 eV off for electrons, against 0.64, and 0.87 for holes, against 0.92. Without silica, both were about twice as far off as predicting no change. Against internal photoemission, the conduction edges of insulators other than silica lay 0.5 eV too low on silicon, on average, and 0.5 eV too high on germanium. Barriers for holes were 0.7 eV too high on average, and Al₂O₃'s and HfO₂'s on silicon 0.9 to 2.3 eV too high. Nine of the alloy channels weren't compared, SiGe among them. The channel's gap, which the barrier for electrons subtracts, is unchecked, as are the density, the permittivity and the bonds.", "properties": {}}, "caveats": ["The potential feels no long-range field, and it sets where the ions near the interface end up, and so the interface's dipole. Melting eight pairs again in r²SCAN moved their mean barriers by up to 0.7 eV, and the standard errors leave that out.", "A stack has a gap if r²SCAN gives it over 0.3 eV at its one k-point. The others are averaged in, and the mean is unsound if they are the majority.", "By our own rule, a cell is partly crystallised if its cations' strongest Bragg peak is over half a perfect crystal's. Glassy ones have 0.15 to 0.4 of it, and some lie between.", "The hybrid's gaps of these glasses can miss those of real films by about 2 eV either way. Silica's is 9.9 eV against a measured 8.9 (Afanas'ev and Stesmans, 2000)."], "against_photoemission": "This very pair wasn't compared. In the check's HfO₂ on Si, the insulator's conduction edge over the channel's valence edge is 0.65 eV below the median of 3 series of measurements (whose values span 0.1 eV), and the barrier for holes is 1.12 eV above the median of 6 series of measurements (whose values span 0.6 eV). In the check's Hf₀.₉Si₀.₁O₂ on Si, the insulator's conduction edge over the channel's valence edge is 0.25 eV below one group's measured value, and the barrier for holes is 0.63 eV above one group's measured value. This design may miss by another amount.", "percent_of_stacks_with_a_gap": 100.0, "channel_gap_ev": 1.117, "values": {"electron_barrier_ev": 1.176, "hole_barrier_ev": 3.774, "insulator_gap_ev": 6.067, "density_g_cm3": 8.418, "optical_permittivity": 3.997}, "standard_errors_of_sampling": {"electron_barrier_ev": 0.087, "hole_barrier_ev": 0.057, "insulator_gap_ev": 0.07, "density_g_cm3": 0.111, "optical_permittivity": 0.056}, "standard_deviation_between_stacks_ev": 0.154, "with_the_glass_edges_from": {"r2scan": {"electron_barrier_ev": 0.71, "hole_barrier_ev": 2.847}, "hse06": {"electron_barrier_ev": 1.096, "hole_barrier_ev": 3.556}, "dielectric_dependent_pbe0_at_rest": {"electron_barrier_ev": 1.464, "hole_barrier_ev": 3.971}}, "partly_crystallised_but_counted_with_the_rest": {"stacks": "0 of 10", "cells_of_the_glass": "0 of 6"}, "definitions": "The barrier for holes is the channel's valence edge less the insulator's, and that for electrons is the insulator's conduction edge less the channel's. By our own rule, the glass's valence edge passes over one filled level for every 20 anions, which in oxides usually puts it 0.2 to 0.7 eV under the highest, and with nitrogen can put it further. Its conduction edge passes over up to as many empty levels that are spread over fewer than ten atoms.", "run_times": ["r²SCAN and HSE06 on the channel's crystal in our DFT code (8 atoms): 26 s on 16 vCPUs (Intel Xeon).", "melt, quench and vibrations of the glass with PET-MAD, 6 runs (103 atoms): 2,058 to 2,235 s each on 4 vCPUs (AMD EPYC).", "r²SCAN relaxation of the glass in our DFT code, 6 runs (103 atoms): 117 to 565 s each on 16 vCPUs (AMD EPYC, Intel Xeon).", "levels of the glass in our DFT code, once with HSE06 and twice with dielectric-dependent PBE0, 6 runs (103 atoms): 446 to 1,844 s each on 16 vCPUs (AMD EPYC, Intel Xeon).", "melt and quench of the insulator on the channel with PET-MAD, 10 runs (216 atoms): 785 to 1,199 s each on 16 vCPUs (AMD EPYC, Intel Xeon).", "r²SCAN relaxation of the stack in our DFT code, 10 runs (216 atoms): 155 to 498 s each on 16 vCPUs (AMD EPYC, Intel Xeon)."]}